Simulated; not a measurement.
{"formula": "Sr10Al2ClF25", "space_group": "Fd-3m", "property": "refractive index and optical absorption", "method": {"name": "r²SCAN by independent particles, moved to HSE06's gap, without excitons, local fields, phonons or spin–orbit coupling", "program": "dft", "known_error": "In our tests on 54 crystals with direct gaps over 1.2 eV, it missed the refractive index measured below the gap by 3% on average, while Abbe numbers were about a quarter too high, and absorption near the edge was often only half the measured."}, "notes": ["The onsets rest on HSE06's gap, which is too narrow in such halides, and leave out excitons, which lower a real edge and so take back part of that error. In our tests on five, that gap lay from 1.5 eV under the measured edge of absorption to 0.3 above it.", "The remaining notes are on the crystal's structure and ground state.", "The gap of a halide in r²SCAN is typically 25 to 35% too narrow, by our tests."], "values": {"refractive_index_at_long_wavelengths": 1.5, "electronic_permittivity": 2.25, "refractive_index_at_589_nm": 1.51, "abbe_number": 95, "onset_of_direct_absorption_at_1_per_μm_eV": 8.35, "onset_above_band_gap_eV": 0.05, "onset_of_direct_absorption_at_10_per_μm_eV": 9.53, "direct_absorption_at_589_nm_per_μm": 0, "efficiency_of_an_ideal_solar_cell_0.5_μm_thick_by_direct_absorption_percent": 0.0}, "structure": {"origin_choice": 2, "cell": {"a": 16.38}, "sites": [["Sr", "32e", 0.2104, 0.2104, 0.2104], ["Sr", "48f", 0.4303, 0.125, 0.125], ["Al", "16c", 0, 0, 0], ["Cl", "8b", 0.375, 0.375, 0.375], ["F", "8a", 0.125, 0.125, 0.125], ["F", "96g", 0.0219, 0.0219, 0.3573], ["F", "96g", 0.0723, 0.0723, 0.9625]], "relaxed_in": "r²SCAN", "starting_structure": "a measured one from the Crystallography Open Database"}, "ground_state": {"method": "r²SCAN", "program": "dft", "energy_above_hull_meV_per_atom": 0, "magnetic_order": "none"}, "notes_on_the_results": {"notes": ["Every transition is moved up by 0.89 eV, which makes the least direct gap 8.31 eV, as in HSE06. That is also its band gap, to within 0.02 eV.", "The transition across r²SCAN's least direct gap, at Γ, is allowed: its Kane energy 2|p|²/m is 2.36 eV, as a mean over polarisations. That is summed over the 6 transitions within about 0.03 eV of the lowest.", "Up to 15 eV, the mean ε₂, smoothed by 0.1 eV, has peaks of 1.5 at 10.3 eV, 2.4 at 11.0 eV, 2.6 at 12.0 eV and 2.6 at 13.6 eV."]}, "run_times": {"this_property": ["HSE06 single point with band energies (76 atoms, 2×2×2 k-mesh, bands at 1 k-point): 35 s on 32 vCPUs (Intel Xeon).", "r²SCAN single point with independent-particle optics (76 atoms, 16 k-points, 652 bands, k·p interpolation between the k-points): 53 s on 16 vCPUs (AMD EPYC).", "r²SCAN single point with independent-particle optics (76 atoms, 16 k-points, 1 k-point for the optics, 271 empty bands): 64 s on 16 vCPUs (Intel Xeon).", "Together these used 50 vCPU-minutes."]}}